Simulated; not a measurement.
{"formula": "Ca3Rh", "space_group": "P6_3/m", "property": "orbital make-up of the electronic states", "method": {"name": "r²SCAN, with Löwdin's projections of the states", "program": "our DFT code", "known_error": "In our tests on 61 crystals, our DFT code and VASP agreed within 0.05 eV on a centre and 1 point on a share nine times in ten, but another choice of orbitals often changes a share by 10 to 60% of itself, and typically moves a centre by 0.1 eV, or by 0.3 for an early metal's d and 0.7 for a metal's p."}, "notes": ["Our DFT code projects the states on free atoms' orbitals, made orthogonal by Löwdin's method, and our own script averages over energy, so counts and shares are approximate.", "A shell's centre is the mean energy of the middle 80% of its filled states, over all its element's atoms, and its marks are the means around their 10% and 90% points. Its count includes its share of the bonds, so a formally empty shell has one too.", "Energies are from the Fermi level, and states are counted down to −12 eV. A shell may have gaps between its marks, so its centre is a mean and needn't be a level. Weight in a distant band can pull a mark far out, and the centre too.", "Densities of states are of both spins, and are converged to about 5%, except beside narrow peaks and in dips. Those at the Fermi level are averaged over about 0.1 eV, so beside a steep edge they take in its tail.", "The rest of the states lies in shells that aren't named, such as most elements' outer s, or in no orbital, as between the atoms. Most metals' empty p shells aren't projected on, so their neighbours' counts and shares take in part of that weight.", "The empty d shell of Ca is projected on for the shares, and not for the counts.", "The d shell of Ca is wide enough to take in part of the neighbours' states, so its weight at the Fermi level can be too high."], "caution": "The crystal's structure or ground state is in some doubt; see the notes after the results.", "values": {"filled_shells": {"Rh 4d": {"electrons_per_atom": 9.1, "centre_eV": -1.81, "lower_mark_eV": -2.2, "upper_mark_eV": -1.4}}, "states_at_the_fermi_level_per_eV_per_atom": 0.41, "mean_states_per_eV_per_atom_in_ranges_from_the_fermi_level": {"−1.5 to 0 eV": 0.53, "−0.3 to 0 eV": 0.52, "0 to 0.3 eV": 0.5, "0 to 1.5 eV": 0.71}, "shares_at_the_fermi_level_percent": {"Ca 3d": 56, "Rh 4d": 10, "the rest": 34}, "states_at_the_fermi_level_per_eV_per_atom_of_its_element": {"Ca 3d": 0.3, "Rh 4d": 0.17}}, "structure": {"cell": {"a": 7.902, "c": 4.447}, "sites": [["Ca", "6h", 0.3945, 0.091, 0.25], ["Rh", "2c", "1/3", "2/3", 0.25]], "relaxed_in": "r²SCAN", "starting_structure": "a calculated one from the Open Quantum Materials Database"}, "ground_state": {"method": "r²SCAN", "program": "our DFT code", "energy_above_hull_meV_per_atom": 26, "magnetic_order": "none"}, "notes_on_the_results": {"notes": ["Within 1.5 eV of the Fermi level the density of states, per eV and atom and averaged over about 0.1 eV, is highest (1.16) at the lower end of that range. Within 1.5 eV of the Fermi level it is lowest (0.37) at −1.25 eV.", "The remaining notes are on the crystal's structure and ground state.", "The crystal lies 26 meV per atom above another structure of this formula, one built by analogy with a form of Eu₃Rh, in space group Pnma."]}, "run_times": {"this_property": ["Our DFT code, r²SCAN single point with density of states, 2 runs (8 atoms, 200 k-points, 1,500-point k-mesh for the density of states): 20 to 28 s each on 16 vCPUs (Intel Xeon).", "Of these, the runs added for the analysis of the shells (methods run: r²SCAN) used 5.3 vCPU-minutes.", "Of these, the runs added for the analysis of the Fermi level (methods run: r²SCAN) used 7.5 vCPU-minutes.", "A calculation may also rest on runs that weren't added for it."]}}